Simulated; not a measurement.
{"formula": "HgOsBr6", "space_group": "C2/c", "property": "relaxed structure and formation energy", "method": {"name": "r²SCAN+rVV10", "program": "dft", "known_error": "On crystals of molecules or chains in our tests, it missed measured formation enthalpies by 0.07 eV per atom and volumes by 3% on average. Its competing phases and elements may have used any of our builds. Put on one zero, their energies agreed within 0.13 meV per atom in nine of ten, but about one magnetic run in fifty ended in another state."}, "notes": ["The values with spin–orbit coupling rest on a further run, with no atom moved and the spins started along c. All the others leave it out.", "The hull is built from a list of measured and predicted phases of these elements, in the same method. Most of those were relaxed by a learned potential and then loosely by DFT, which in a few left the potential's cell as it was.", "In our tests the cohesive energies of 22 transition metals missed by 0.4 eV per atom on average, and a compound carries its elements' errors in proportion.", "A label such as Br1 counts that element's sites, in the structure's order.", "Through its 4 Br, Hg shares edges with 2 Os. Through its 6 Br, Os shares edges with 2 Hg.", "The formation energy is relative to solid Hg, hcp Os and solid Br₂.", "Our list of phases has no other structure of this formula, so none was compared.", "Its gap is called direct or indirect in the zone of the magnetic cell, which is twice as large as the crystal's primitive cell and folds its bands.", "Without a U, the gap in r²SCAN+rVV10 of a compound with moments on an open d shell can be several times too narrow.", "With spin–orbit coupling a gap in r²SCAN+rVV10 is usually too narrow, so it needn't be nearer the real one than the gap without.", "The magnetic orders were compared without spin–orbit coupling, which is strong on Os, and can change which is lowest.", "r²SCAN+rVV10 can choose the wrong magnetic order, or give one to a crystal that really has none."], "caution": "Some of these results are doubtful; see the notes after them.", "structure": {"cell": {"a": 8.104, "b": 10.446, "c": 11.683, "beta": 100.17}, "sites": [["Hg", "4e", 0, 0.223, 0.25], ["Os", "4c", 0.25, 0.25, 0], ["Br", "8f", 0.0289, 0.3291, 0.464], ["Br", "8f", 0.1136, 0.0672, 0.8972], ["Br", "8f", 0.2189, 0.3713, 0.8126]], "relaxed_in": "r²SCAN+rVV10", "before_relaxation": {"source": "a calculated one from the Alexandria database", "space_group": "C2/c", "cell": {"a": 8.36, "b": 11.764, "c": 12.299, "beta": 95.55}, "sites": [["Hg", "4e", 0, 0.2202, 0.25], ["Os", "4c", 0.25, 0.25, 0], ["Br", "8f", 0.013, 0.3294, 0.4489], ["Br", "8f", 0.106, 0.0968, 0.8993], ["Br", "8f", 0.2326, 0.3688, 0.8284]]}}, "values": {"formation_energy_eV_per_atom": -0.314, "energy_above_hull_meV_per_atom": 26, "cohesive_energy_eV_per_atom": 2.59, "band_gap_eV": 0.95, "gap_is_direct": false, "least_direct_gap_eV": 0.97, "density_g_per_cm3": 5.94, "volume_Å3_per_atom": 30.42, "magnetic_order": "antiferromagnetic", "kind_of_order_is_decided_in_this_method": true, "net_moment_μB_per_formula_unit": 0.0, "formation_energy_with_spin_orbit_eV_per_atom": -0.314, "band_gap_with_spin_orbit_eV": 0.74, "dimensions_of_bonding": 1, "is_polar": false, "nearest_neighbours_Å": {"Os–Br": 2.42, "Hg–Br": 2.7}, "neighbours": {"Hg": "4 Br (2 at 2.70 and 2 at 2.71 Å) [HgBr₄, with angles of 81, 117, 132 and 137°]", "Os": "6 Br (2 at 2.42, 2 at 2.50 and 2 at 2.51 Å) [OsBr₆ octahedron]", "Br1": "1 Os at 2.51 Å and 1 Hg at 2.71 Å (Os–Br–Hg 95°)", "Br2": "1 Os at 2.42 Å", "Br3": "1 Os at 2.50 Å and 1 Hg at 2.70 Å (Os–Br–Hg 95°)"}, "shortest_distances_of_other_pairs_Å": {"Hg–Os": 3.85}, "lowest_mixture_of_other_formulas": [{"formula": "OsBr4", "space_group": "Cmmm", "share_of_atoms": 0.625, "formation_energy_eV_per_atom": -0.218, "structure_is_by_analogy": true}, {"formula": "HgBr2", "space_group": "Cmc2_1", "share_of_atoms": 0.375, "formation_energy_eV_per_atom": -0.542, "structure_is_from": "the Materials Project"}], "energy_above_that_mixture_meV_per_atom": 26}, "notes_on_the_results": {"notes": ["DFT reaches this structure both by itself and after a learned potential has taken the relaxation's first steps. No distortion of lower symmetry was looked for, except any that an order of spins or orbitals brings, so the crystal may be unstable against one.", "The strongest bonds, judged by their lengths, form chains, and the shortest contact between those is Hg–Br at 3.53 Å.", "Its band edges weren't searched for again with spin–orbit coupling, so its gap with that may be too wide.", "By the formula's charges, its Os has four 5d electrons, and in an octahedron spin–orbit coupling usually leaves such an ion with no moment (J = 0). So the real crystal may well have no moments on Os, and no order of them. In our tests K₂OsBr₆ and Ba₂YIrO₆ kept their moments even with the coupling, though both are really non-magnetic (Warzanowski et al., doi:10.1103/PhysRevB.108.125120, 2023; and Hammerath et al., arXiv:1707.06027, 2017)."]}, "run_times": {"relaxation_and_ground_state": ["The learned potential PET-MAD, first guess at the structure, which DFT may not use (16 atoms): 24 s on 4 vCPUs (AMD EPYC).", "r²SCAN+rVV10 single point, 2 runs (16 atoms): 16 s (24 k-points, light settings) and 29 s (18 k-points, spin-polarised) on 4 vCPUs (Intel Xeon).", "r²SCAN+rVV10 single point, 19 runs (spin-polarised): from 6 s (16 atoms, 30 k-points, light settings) to 23 s (32 atoms, 12 k-points, light settings) on 16 vCPUs, summing to 4.0 min.", "r²SCAN+rVV10 relaxation, 5 runs (spin-polarised): from 9 s (16 atoms, 24 k-points, 2 steps) to 53 s (32 atoms, 40 k-points, 5 steps) on 16 vCPUs (AMD EPYC), summing to 2.0 min.", "r²SCAN+rVV10 single point with band energies, 3 runs (32 atoms, spin-polarised): from 25 s (12 k-points, bands at 13 k-points) to 93 s (40 k-points, bands at 80 k-points) on 16 vCPUs, summing to 3.0 min.", "r²SCAN+rVV10+SOC single point with band energies (32 atoms, 12 k-points, bands at 13 k-points): 78 s on 16 vCPUs (AMD EPYC).", "Together these used 2.8 vCPU-hours."]}}